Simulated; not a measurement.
{"formula": "Y3Co2Ga3", "space_group": "Cmcm", "property": "electric field gradients and quadrupole couplings", "method": {"name": "r²SCAN", "program": "dft", "known_error": "In our tests on 74 crystals, none a known magnet or with a U, 83 quadrupole couplings lay typically 10% from the measured ones, but small ones can be far off, and in four salts with nearly degenerate d orbitals Fe's Mössbauer splittings were mostly 1.6 to 3 times too large."}, "notes": ["The gradients are for atoms at rest. Vzz is the tensor's principal value of largest size. A coupling is the size of eQVzz/h, for the isotope's tabulated quadrupole moment Q (Stone, IAEA, INDC(NDS)-0833, 2021). A site's number counts its element's sites in the structure's order.", "The gradients are those of the magnetic state, whose order, uneven filling of the orbitals or slight distortion can give a site a gradient or an asymmetry that the structure's symmetry forbids. Where it makes a site's atoms differ, the largest is given. An NQR line leaves out the hyperfine field of that order, which would split it.", "The remaining notes are on the crystal's structure and ground state.", "r²SCAN puts the magnetic metals Cr, Fe and Co too low in energy beside many of their compounds, so one that has been made can seem unstable, most of all where that element is among its competing phases.", "r²SCAN can give a metal moments that are too large, or that the real one lacks, and can choose the wrong order."], "caution": "Some of these results are doubtful; see the notes after them.", "values": {"sites": {"Y1": {"Vzz_1e21_V_per_m2": -6.5, "asymmetry": 0.41}, "Y2": {"Vzz_1e21_V_per_m2": 2.07, "asymmetry": 0.93}, "Co": {"Vzz_1e21_V_per_m2": 2.71, "asymmetry": 0.83, "isotope": "59Co", "quadrupole_coupling_size_MHz": 27.5, "highest_NQR_line_MHz": 5.46}, "Ga1": {"Vzz_1e21_V_per_m2": -3.63, "asymmetry": 0.78, "Vzz_axis": "along c", "isotope": "69Ga", "quadrupole_coupling_size_MHz": 15.0, "highest_NQR_line_MHz": 8.22}, "Ga2": {"Vzz_1e21_V_per_m2": -4.94, "asymmetry": 0.77, "Vzz_axis": "along a", "isotope": "69Ga", "quadrupole_coupling_size_MHz": 20.4, "highest_NQR_line_MHz": 11.2}}}, "structure": {"cell": {"a": 4.309, "b": 10.259, "c": 14.217}, "sites": [["Y", "4c", 0, 0.116, 0.25], ["Y", "8f", 0, 0.4069, 0.1068], ["Co", "8f", 0, 0.2882, 0.5876], ["Ga", "4c", 0, 0.8145, 0.25], ["Ga", "8f", 0, 0.1196, 0.0411]], "relaxed_in": "r²SCAN", "starting_structure": "a calculated one from the Alexandria database"}, "ground_state": {"method": "r²SCAN", "program": "dft", "energy_above_hull_meV_per_atom": 63, "magnetic_order": "antiferromagnetic"}, "notes_on_the_results": {"notes": ["By Löwdin's projections, Ga1's p orbital along the axis of Vzz holds 0.94 electrons, and the two across it 0.91 each on average; Ga2's p orbital along the axis of Vzz holds 0.93 electrons, and the two across it 0.85 each on average. These counts move charge from anions to cations, so they compare only between sites with like neighbours, and to about 0.03 electron. In our tests an imbalance of under 0.2 electron followed the gradient poorly.", "At Y1, Y2 and Co, a coarser mesh of k-points may change the gradient by up to a quarter, or by 0.04 × 10²¹ V/m² where it is small.", "Where the asymmetry is near 1, Vzz's sign and axis say little.", "The remaining notes are on the crystal's structure and ground state.", "A non-collinear magnetic order, of which none was calculated, is likely to be lower.", "In its magnetic order, a distortion shifts atoms by up to 0.03 Å, which is averaged out in the structure that is given."]}, "run_times": {"this_property": ["r²SCAN single point with electric field gradients, 2 runs (32 atoms, spin-polarised): 3.6 min (105 k-points) and 5.3 min (160 k-points) on 16 vCPUs (AMD EPYC).", "r²SCAN single point (32 atoms, 144 k-points, spin-polarised): 4.3 min on 16 vCPUs (AMD EPYC).", "Together these used 3.5 vCPU-hours."]}}